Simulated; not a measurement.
{"material": "AlN with Mg on 16.7% of the cation sites and Si on 16.7% of the cation sites, as a (0001) film at +1% biaxial strain", "series": ["AlN with 8 Mg on cation sites and 8 X on cation sites, in a cell of 48 formula units, as a film at +1% strain: the element X changes", "AlN with n Mg on cation sites and n Si on cation sites, in a cell of 48 formula units, as a film at +1% strain: the number n changes", "AlN with 8 Mg on cation sites and 8 Si on cation sites, in a cell of 48 formula units, as a film: the strain changes", "AlN with 8 X on cation sites and 8 Si on cation sites, in a cell of 48 formula units, as a film at +1% strain: the element X changes"], "method": "Plane-wave PAW DFT in our DFT code, with static nuclei, in a neutral periodic cell of 48 formula units, Al32Mg8Si8N48. Structures were searched with the learned potential PET-MAD, which also proposed the steps, and relaxed on r²SCAN+rVV10's forces at the k-point (¼, ¼, ¼). Values in r²SCAN, PBEsol and LDA are each relaxed again in that functional, on its own lattice, and HSE06's are single points on the r²SCAN+rVV10 structures. Energies, gaps and charges are taken on four k-points that include Γ, after a search for lower electronic states, which also tries spin in the main method, and in the others if the gap is narrow. A gap is between the last filled and the first empty level there, a defect's included. The smooth cutoff is centred at 570 eV, or 510 eV in HSE06. The film is a bulk cell with no surfaces, whose plane is held at this strain from the same composition's stress-free wurtzite phase (positive is tensile). Its height is free. The cations are in one fixed quasi-random arrangement. Coordinations are Hoppe's effective ones, with their weighted bond lengths. The dopants' and vacancies' sites aren't searched again in the reversed state, so it can differ in energy. Uniform reversal is a climbing elastic band on which the columns of atoms along c are held in step. The atoms are otherwise free. A barrier is its top over the starting state. That top wasn't tested for a second unstable direction, so a lower way may lie beside it. The polarisation is half the charge that a reversal moves along c, by Berry phases. Those phases, and the images' and the reversed state's energies, are at (¼, ¼, ¼). The steepest slope is the field along c at which the band's own path would run downhill throughout. Nothing is relaxed in a field, so it only estimates the intrinsic coercive field. Real films switch by nuclei and moving walls, at lower fields. The free path holds no atoms, and its barrier depends on the cell's size. It was searched with PET-MAD, on which its way between the saddles rests. The other methods have only the saddle that is highest in the main one.", "known_errors": ["The checks against measurements give mean differences, for r²SCAN+rVV10 unless another method is named. Our marks were set beforehand. A value's is in brackets, and changes between compositions or stresses have to be within 50% of their size, with 80% going the right way.", "The polarisation, against the remanent one of AlScN, AlBN, AlYN, AlGdN, GaScN and ZnMgO films: 7% off on 15 values (mark 10%); the changes are 37% off; 6 of 6 go the right way. This met our marks.", "The steepest slope of a uniform reversal's energy against its polarisation, in stress-free cells, against alloy films' coercive fields: 4.0 times as large on 9 values (mark 50%). This missed our marks. In clamped AlScN it's 6 times. Films switch by nuclei and moving walls.", "That slope's relative changes, against those of coercive fields: the changes are 39% off; 12 of 14 go the right way. This met our marks.", "Barriers have no measured values. Other dopants weren't checked, nor the effects of vacancies.", "VASP's r²SCAN+rVV10 differs by 1% on 6 barriers (of 228 meV per formula unit on average).", "In undoped crystals, on 24 barriers (of 409 meV per formula unit on average), the differences from the RPA are 3% for r²SCAN+rVV10, 4% for r²SCAN, 8% for PBEsol, 4% for LDA and 2% for HSE06.", "The free path is searched twice, the second time harder, and the lower sound one is kept. ", "Our DFT code warns that the Berry phases' mesh is coarse, but 2×2×4 k-points changed 7 polarisations by 0.2% at most.", "Another quasi-random arrangement of the dopants changed 12 uniform barriers by 4% on average, and 19 meV per formula unit at most."], "starting_state": {"r²SCAN+rVV10": {"a_A": 3.147, "c_A": 4.952, "c_over_a": 1.573, "mean_u": 0.3848, "least_and_most_buckling_of_a_column_A": [0.4, 0.69], "volume_per_cation_site_A3": 21.24, "by_element": {"Al": {"coordination": 3.9, "bond_A": 1.893, "bader_charge_e": 2.5}, "Mg": {"coordination": 3.9, "bond_A": 2.041, "bader_charge_e": 1.7}, "Si": {"coordination": 3.9, "bond_A": 1.775, "bader_charge_e": 3.14}, "N": {"coordination": 3.7, "bond_A": 1.878, "bader_charge_e": -2.47}}, "mean_stress_in_the_plane_GPa": 4.2}, "gap_eV": {"r²SCAN+rVV10": 3.42, "HSE06": 4.22}}, "uniform_reversal": {"by the layered hexagonal structure": {"motion": "Each buckled layer flattens, and buckles the other way.", "polarisation_uC_per_cm2": {"r²SCAN+rVV10": 129.7, "r²SCAN": 129.6, "PBEsol": 128.5, "LDA": 130.5}, "steepest_slope_as_a_field_there_and_back_MV_per_cm": {"r²SCAN+rVV10": [35.2, 35.4], "r²SCAN": [35.7, 35.9], "PBEsol": [31.9, 32.0], "LDA": [32.9, 33.0]}, "r²SCAN+rVV10": {"anions'_mean_travel_against_the_cations_A": 1.14, "effective_charge_of_an_anion_over_that_travel_e": -3.02, "images": {"charge_switched_uC_per_cm2": [0.0, 7.3, 17.2, 32.8, 57.4, 91.1, 130.4, 168.9, 202.6, 226.7, 242.2, 252.2, 259.5], "largest_force_left_eV_per_A": 0.03}}, "top": {"r²SCAN+rVV10": {"a_A": 3.147, "c_A": 4.372, "c_over_a": 1.389, "mean_u": 0.5005, "least_and_most_buckling_of_a_column_A": [-0.01, 0.01], "volume_per_cation_site_A3": 18.76, "by_element": {"Al": {"coordination": 3.7, "bond_A": 1.85, "bader_charge_e": 2.52}, "Mg": {"coordination": 4.3, "bond_A": 1.986, "bader_charge_e": 1.7}, "Si": {"coordination": 3.5, "bond_A": 1.737, "bader_charge_e": 3.17}, "N": {"coordination": 3.6, "bond_A": 1.836, "bader_charge_e": -2.5}}, "mean_stress_in_the_plane_GPa": -24.2}, "gap_eV": {"r²SCAN+rVV10": 3.55, "HSE06": 4.28}}}}, "r²SCAN+rVV10_structure_at_the_top_by_the_layered_hexagonal_structure": {"cell_A": [[9.442, 0.0, 0.0], [0.0, 10.903, 0.0], [0.0, 0.0, 8.745]], "fractional_positions": {"Al": "0.0029 0.9978 0.9763; 0.1690 0.2502 0.9791; 0.0011 0.1645 0.2208; 0.9990 0.9957 0.4654; 0.1685 0.2502 0.4627; 0.0011 0.1645 0.7208; 0.1592 0.4131 0.7195; 0.9998 0.6693 0.2247; 0.1715 0.9112 0.2225; 0.0031 0.5014 0.4652; 0.9910 0.6644 0.7168; 0.1646 0.9183 0.7197; 0.3381 0.1660 0.2285; 0.4978 0.4191 0.2204; 0.4966 0.2537 0.4938; 0.3296 0.4999 0.9460; 0.5000 0.7478 0.9571; 0.5019 0.9162 0.2132; 0.5038 0.7487 0.4850; 0.5045 0.9182 0.7299; 0.8369 0.2529 0.9671; 0.6617 0.1740 0.2253; 0.6675 0.0004 0.4674; 0.8352 0.2463 0.4746; 0.6696 0.1661 0.7171; 0.8382 0.4143 0.7078; 0.6690 0.4929 0.9570; 0.8293 0.9188 0.2031; 0.6640 0.5009 0.4857; 0.8290 0.7554 0.4705; 0.6739 0.6674 0.7300; 0.8327 0.9198 0.7388", "Mg": "0.1718 0.4197 0.2217; 0.3326 0.9997 0.9702; 0.3364 0.9962 0.4725; 0.3288 0.1611 0.7139; 0.5008 0.4207 0.7216; 0.3350 0.6735 0.7257; 0.6636 0.0107 0.9746; 0.8327 0.7479 0.9717", "Si": "0.0033 0.4989 0.9758; 0.1650 0.7454 0.9491; 0.1643 0.7467 0.4930; 0.4980 0.2548 0.9486; 0.3360 0.6659 0.2166; 0.3297 0.5022 0.4965; 0.8313 0.4179 0.2339; 0.6649 0.6615 0.2139", "N": "0.0028 0.9952 0.2220; 0.1664 0.2445 0.2189; 0.0006 0.1648 0.4651; 0.1732 0.4240 0.4731; 0.0006 0.0005 0.7202; 0.1554 0.2536 0.7232; 0.0003 0.1656 0.9771; 0.1580 0.4223 0.9681; 0.9831 0.5018 0.2226; 0.1768 0.7397 0.2236; 0.0062 0.6694 0.4680; 0.1575 0.8975 0.4696; 0.9973 0.5013 0.7198; 0.1522 0.7501 0.7200; 0.0163 0.6552 0.9741; 0.1559 0.8958 0.9734; 0.3322 0.9975 0.2201; 0.4999 0.2576 0.2198; 0.3344 0.1752 0.4651; 0.4894 0.4282 0.4709; 0.3328 0.9846 0.7226; 0.5079 0.2483 0.7244; 0.3435 0.1824 0.9775; 0.4970 0.4151 0.9718; 0.3433 0.5150 0.2255; 0.4988 0.7361 0.2243; 0.3233 0.6639 0.4716; 0.5119 0.9073 0.4617; 0.3203 0.4994 0.7164; 0.5144 0.7498 0.7209; 0.3234 0.6691 0.9716; 0.5042 0.9050 0.9815; 0.6681 0.0078 0.2270; 0.8339 0.2620 0.2215; 0.6658 0.1727 0.4711; 0.8343 0.4171 0.4650; 0.6691 0.0027 0.7143; 0.8363 0.2510 0.7204; 0.6608 0.1911 0.9725; 0.8460 0.4232 0.9773; 0.6744 0.4985 0.2225; 0.8238 0.7445 0.2250; 0.6678 0.6625 0.4542; 0.8340 0.9176 0.4684; 0.6807 0.5040 0.7209; 0.8334 0.7516 0.7153; 0.6563 0.6545 0.9897; 0.8390 0.9213 0.9735"}}, "run_times": ["one route's r²SCAN+rVV10 relaxations and elastic bands in our DFT code, with starts and steps from PET-MAD (96 atoms): 536 s on 8 vCPUs (AMD EPYC 9755).", "a search for paths with PET-MAD, and its r²SCAN+rVV10 saddles in our DFT code, 2 runs (96 atoms): 2,922 to 6,141 s each on 16 vCPUs (AMD EPYC 9755, Intel Xeon 6975P-C).", "r²SCAN+rVV10 single points in our DFT code, with a search for lower electronic states and Bader charges (96 atoms): 303 s on 8 vCPUs (AMD EPYC 9755).", "the phases, bands and saddle relaxed again in r²SCAN, in our DFT code, with steps from PET-MAD (96 atoms): 329 s on 8 vCPUs (AMD EPYC 9755).", "r²SCAN single points in our DFT code, with a search for lower electronic states (96 atoms): 63 s on 8 vCPUs (AMD EPYC 9755).", "the phases, bands and saddle relaxed again in PBEsol, in our DFT code, with steps from PET-MAD (96 atoms): 341 s on 8 vCPUs (AMD EPYC 9755).", "PBEsol single points in our DFT code, with a search for lower electronic states (96 atoms): 63 s on 8 vCPUs (AMD EPYC 9755).", "the phases, bands and saddle relaxed again in LDA, in our DFT code, with steps from PET-MAD (96 atoms): 460 s on 8 vCPUs (AMD EPYC 9755).", "LDA single points in our DFT code, with a search for lower electronic states (96 atoms): 60 s on 8 vCPUs (AMD EPYC 9755).", "HSE06 single points in our DFT code, with a search for lower electronic states (96 atoms): 24 s on one H100.", "r²SCAN+rVV10 single points in our DFT code, with a search for lower electronic states and Berry phases (96 atoms): 158 s on 8 vCPUs (AMD EPYC 9755).", "r²SCAN single points in our DFT code, with a search for lower electronic states and Berry phases (96 atoms): 189 s on 8 vCPUs (AMD EPYC 9755).", "PBEsol single points in our DFT code, with a search for lower electronic states and Berry phases (96 atoms): 98 s on 8 vCPUs (AMD EPYC 9755).", "LDA single points in our DFT code, with a search for lower electronic states and Berry phases (96 atoms): 94 s on 8 vCPUs (AMD EPYC 9755)."]}